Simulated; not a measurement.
{"material": "amorphous AlTaO₄ on Ge", "family": "amorphous insulators on silicon, germanium and other cubic channels", "design": {"channel": "Ge", "host": "Ta", "guest": "Al", "share": 0.5, "nitrogen": 0}, "what": "one periodic stack of amorphous AlTaO₄ and Ge(001), with two interfaces", "formula": "Al22Ta22Ge88O104", "method": "A stack is periodic, with two abrupt interfaces on Ge(001), and has no native oxide, interlayer, hydrogen or fixed charge. The insulator has just enough extra anions to take the electrons of the faces' cut bonds. The insulator was melted and quenched between the faces by the learned potential PET-MAD, with every mass set to 25 u, under restraints that keep the channel whole, its back bonds free of anions, the anions apart and the film unpolarised. Then r²SCAN relaxed it for up to about eight steps at one k-point, with the channel's inner planes held, and lined up the two sides by the potentials at their atoms. The insulator's edges are medians over 6 cells of the glass alone, which PET-MAD quenched and r²SCAN relaxed. They are from PBE0 with 1/ε∞ of exact exchange, in one snapshot of PET-MAD's zero-point and 300 K vibrations. The channel's edges are HSE06's at r²SCAN's lattice, with the valence edge raised as spin–orbit coupling raises r²SCAN's. The code is our DFT code, but for the channel's lattice and spin–orbit shift and the glass's ε∞, which are VASP's.", "check_against_measurements": {"summary": "This method failed its check, against internal photoemission from one group on 12 channels and photoemission from seven groups on silicon. Between channels, a change in the insulator's conduction edge over the channel's valence edge was 0.68 eV off (root mean square), where 0.5 was allowed and predicting no change gives 0.70. A change of insulator was 0.69 eV off for electrons, against 0.64, and 0.87 for holes, against 0.92. Without silica, both were about twice as far off as predicting no change. Against internal photoemission, the conduction edges of insulators other than silica lay 0.5 eV too low on silicon, on average, and 0.5 eV too high on germanium. Barriers for holes were 0.7 eV too high on average, and Al₂O₃'s and HfO₂'s on silicon 0.9 to 2.3 eV too high. Nine of the alloy channels weren't compared, SiGe among them. The channel's gap, which the barrier for electrons subtracts, is unchecked, as are the density, the permittivity and the bonds.", "properties": {}}, "caveats": ["The potential feels no long-range field, and it sets where the ions near the interface end up, and so the interface's dipole. Melting eight pairs again in r²SCAN moved their mean barriers by up to 0.7 eV, and the standard errors leave that out.", "A stack has a gap if r²SCAN gives it over 0.3 eV at its one k-point. The others are averaged in, and the mean is unsound if they are the majority.", "By our own rule, a cell is partly crystallised if its cations' strongest Bragg peak is over half a perfect crystal's. Glassy ones have 0.15 to 0.4 of it, and some lie between.", "The hybrid's gaps of these glasses can miss those of real films by about 2 eV either way. Silica's is 9.9 eV against a measured 8.9 (Afanas'ev and Stesmans, 2000)."], "against_photoemission": "This very pair wasn't compared. In the check's Al₂O₃ on Ge, the insulator's conduction edge over the channel's valence edge is 0.58 eV above one group's measured value, and the barrier for holes is 0.48 eV above what follows from that group's gap of the insulator. This design may miss by another amount.", "this_stack": {"electron_barrier_ev": 1.717, "hole_barrier_ev": 4.026, "r2scan_gap_at_one_k_point_ev": 0.138}, "mean_of_all_stacks": {"electron_barrier_ev": 2.208, "hole_barrier_ev": 3.535, "percent_with_a_gap": 80.0}, "partly_crystallised": false, "strongest_bragg_peak_of_the_cations": 0.247, "mean_atom_of_the_channel_faces": {"bonds_to_insulator_anions": 2.125, "bonds_to_insulator_cations": 0.125, "bonds_along_the_face": 0.0, "share_with_under_four_bonds": 0.062}, "largest_force_left_ev_angstrom": 0.126, "quench_ps": 14.1, "structure_from_learned_potential": {"lattice_angstrom": [[11.361, 0.0, 0.0], [0.0, 11.361, 0.0], [0.0, 0.0, 32.675]], "sites_fractional": [["Ge", 0.9692, 0.9945, 0.4238], ["Ge", 0.2673, 0.2625, 0.433], ["Ge", 0.026, 0.5176, 0.4353], ["Ge", 0.2172, 0.7335, 0.4272], ["Ge", 0.5103, 0.0054, 0.4386], ["Ge", 0.7244, 0.2192, 0.4401], ["Ge", 0.4653, 0.4826, 0.4397], ["Ge", 0.7819, 0.7538, 0.4545], ["Ge", 0.1262, 0.3734, 0.3913], ["Ge", 0.3775, 0.1187, 0.3921], ["Ge", 0.1094, 0.8708, 0.3855], ["Ge", 0.3698, 0.6225, 0.3912], ["Ge", 0.6206, 0.375, 0.3986], ["Ge", 0.8529, 0.1318, 0.3862], ["Ge", 0.6315, 0.8597, 0.3989], ["Ge", 0.8725, 0.6248, 0.3958], ["Ge", 0.9976, 0.2506, 0.3485], ["Ge", 0.2479, 0.9997, 0.3484], ["Ge", 0.9876, 0.7424, 0.346], ["Ge", 0.2483, 0.4973, 0.3473], ["Ge", 0.5012, 0.2502, 0.35], ["Ge", 0.7379, 0.9901, 0.348], ["Ge", 0.5014, 0.7501, 0.3507], ["Ge", 0.7456, 0.4983, 0.3522], ["Ge", 0.125, 0.125, 0.3042], ["Ge", 0.375, 0.375, 0.3042], ["Ge", 0.125, 0.625, 0.3042], ["Ge", 0.375, 0.875, 0.3042], ["Ge", 0.625, 0.125, 0.3042], ["Ge", 0.875, 0.375, 0.3042], ["Ge", 0.625, 0.625, 0.3042], ["Ge", 0.875, 0.875, 0.3042], ["Ge", 0.0, 0.0, 0.2608], ["Ge", 0.25, 0.25, 0.2608], ["Ge", 0.0, 0.5, 0.2608], ["Ge", 0.25, 0.75, 0.2608], ["Ge", 0.5, 0.0, 0.2608], ["Ge", 0.75, 0.25, 0.2608], ["Ge", 0.5, 0.5, 0.2608], ["Ge", 0.75, 0.75, 0.2608], ["Ge", 0.125, 0.375, 0.2173], ["Ge", 0.375, 0.125, 0.2173], ["Ge", 0.125, 0.875, 0.2173], ["Ge", 0.375, 0.625, 0.2173], ["Ge", 0.625, 0.375, 0.2173], ["Ge", 0.875, 0.125, 0.2173], ["Ge", 0.625, 0.875, 0.2173], ["Ge", 0.875, 0.625, 0.2173], ["Ge", 0.0, 0.25, 0.1738], ["Ge", 0.25, 0.0, 0.1738], ["Ge", 0.0, 0.75, 0.1738], ["Ge", 0.25, 0.5, 0.1738], ["Ge", 0.5, 0.25, 0.1738], ["Ge", 0.75, 0.0, 0.1738], ["Ge", 0.5, 0.75, 0.1738], ["Ge", 0.75, 0.5, 0.1738], ["Ge", 0.125, 0.125, 0.1304], ["Ge", 0.375, 0.375, 0.1304], ["Ge", 0.125, 0.625, 0.1304], ["Ge", 0.375, 0.875, 0.1304], ["Ge", 0.625, 0.125, 0.1304], ["Ge", 0.875, 0.375, 0.1304], ["Ge", 0.625, 0.625, 0.1304], ["Ge", 0.875, 0.875, 0.1304], ["Ge", 0.0077, 0.9997, 0.0832], ["Ge", 0.2413, 0.2565, 0.0861], ["Ge", 0.0002, 0.5009, 0.0859], ["Ge", 0.2576, 0.7445, 0.0862], ["Ge", 0.4973, 0.9993, 0.0853], ["Ge", 0.7605, 0.2427, 0.0903], ["Ge", 0.4932, 0.5052, 0.0878], ["Ge", 0.7502, 0.7524, 0.0856], ["Ge", 0.1094, 0.3699, 0.0389], ["Ge", 0.3719, 0.1326, 0.0455], ["Ge", 0.14, 0.8673, 0.0391], ["Ge", 0.3875, 0.6349, 0.0396], ["Ge", 0.6315, 0.3723, 0.0549], ["Ge", 0.9038, 0.159, 0.0435], ["Ge", 0.6295, 0.8786, 0.0403], ["Ge", 0.8807, 0.6326, 0.042], ["Ge", 0.9455, 0.3012, 0.977], ["Ge", 0.27, 0.0046, 0.996], ["Ge", 0.0388, 0.7143, 0.996], ["Ge", 0.2406, 0.4977, 0.9875], ["Ge", 0.5157, 0.2538, 0.0094], ["Ge", 0.7877, 0.0079, 0.0088], ["Ge", 0.6063, 0.7419, 0.9783], ["Ge", 0.74, 0.4983, 0.0091], ["Ta", 0.6763, 0.4955, 0.8685], ["O", 0.2836, 0.7805, 0.7304], ["O", 0.5012, 0.8133, 0.8589], ["Ta", 0.9912, 0.0839, 0.8596], ["Ta", 0.0181, 0.5258, 0.6995], ["Ta", 0.3349, 0.7083, 0.5891], ["O", 0.7256, 0.7863, 0.8177], ["Ta", 0.4048, 0.2342, 0.7617], ["Al", 0.4583, 0.8214, 0.8064], ["O", 0.8612, 0.7944, 0.5811], ["O", 0.4137, 0.1806, 0.6156], ["Al", 0.657, 0.2953, 0.712], ["O", 0.792, 0.2419, 0.7059], ["O", 0.1211, 0.1903, 0.5601], ["Ta", 0.3025, 0.0752, 0.8339], ["O", 0.4314, 0.3912, 0.7759], ["Ta", 0.6123, 0.6067, 0.5255], ["O", 0.3829, 0.7075, 0.6475], ["Al", 0.119, 0.3013, 0.8489], ["O", 0.5506, 0.4889, 0.9037], ["O", 0.6182, 0.5016, 0.8144], ["O", 0.4568, 0.9699, 0.4872], ["Al", 0.7374, 0.22, 0.8651], ["Ta", 0.1426, 0.8952, 0.57], ["O", 0.9688, 0.4548, 0.48], ["Al", 0.5997, 0.6758, 0.6162], ["Al", 0.2161, 0.8288, 0.7765], ["O", 0.1789, 0.704, 0.8043], ["O", 0.774, 0.9931, 0.6279], ["O", 0.572, 0.199, 0.7444], ["O", 0.0034, 0.9481, 0.9035], ["Ta", 0.0579, 0.5944, 0.8124], ["O", 0.9716, 0.0969, 0.7241], ["O", 0.5637, 0.2982, 0.6667], ["O", 0.3936, 0.0199, 0.8806], ["Al", 0.8711, 0.9487, 0.5902], ["O", 0.0032, 0.0662, 0.4695], ["O", 0.8646, 0.2666, 0.5669], ["Al", 0.3293, 0.8997, 0.5019], ["Ta", 0.9472, 0.9721, 0.7592], ["O", 0.4552, 0.6726, 0.7912], ["O", 0.4647, 0.1173, 0.8034], ["O", 0.5785, 0.9405, 0.9148], ["O", 0.348, 0.5543, 0.9541], ["O", 0.025, 0.972, 0.5977], ["O", 0.2538, 0.8538, 0.6096], ["Al", 0.2287, 0.1587, 0.5237], ["O", 0.7447, 0.7688, 0.956], ["O", 0.0871, 0.731, 0.5723], ["Ta", 0.4054, 0.8552, 0.9104], ["O", 0.7435, 0.6885, 0.6494], ["O", 0.8738, 0.8233, 0.746], ["O", 0.8538, 0.8999, 0.4591], ["O", 0.3623, 0.3736, 0.4537], ["Ta", 0.2214, 0.2227, 0.9273], ["O", 0.8973, 0.6197, 0.8101], ["O", 0.5699, 0.8288, 0.619], ["Al", 0.088, 0.8112, 0.8984], ["O", 0.1801, 0.1006, 0.9644], ["Al", 0.6005, 0.4175, 0.6344], ["O", 0.1741, 0.5787, 0.6813], ["O", 0.9305, 0.9904, 0.8164], ["Ta", 0.4875, 0.2388, 0.5699], ["O", 0.6112, 0.118, 0.4521], ["O", 0.1265, 0.6292, 0.4536], ["O", 0.3272, 0.9088, 0.8041], ["O", 0.6259, 0.1638, 0.5552], ["O", 0.2352, 0.999, 0.5316], ["O", 0.4907, 0.653, 0.572], ["Al", 0.7724, 0.1765, 0.5374], ["O", 0.7032, 0.6187, 0.5792], ["O", 0.4898, 0.7395, 0.9408], ["O", 0.2634, 0.2316, 0.8637], ["O", 0.3629, 0.2123, 0.7072], ["O", 0.7463, 0.442, 0.6539], ["O", 0.6449, 0.6611, 0.741], ["Ta", 0.6396, 0.9357, 0.6541], ["O", 0.0128, 0.7239, 0.8616], ["O", 0.0047, 0.7682, 0.9449], ["O", 0.5347, 0.0502, 0.6692], ["O", 0.9856, 0.1992, 0.6431], ["O", 0.8831, 0.6857, 0.495], ["O", 0.1052, 0.4521, 0.8384], ["Al", 0.4592, 0.1826, 0.6667], ["O", 0.3122, 0.7855, 0.538], ["O", 0.7278, 0.4993, 0.5109], ["O", 0.0728, 0.2235, 0.897], ["O", 0.7821, 0.0226, 0.9528], ["Al", 0.9356, 0.2224, 0.694], ["O", 0.8232, 0.4046, 0.9763], ["O", 0.6525, 0.0107, 0.841], ["O", 0.9343, 0.5826, 0.5608], ["O", 0.7873, 0.2304, 0.488], ["Ta", 0.6377, 0.0847, 0.7912], ["O", 0.5609, 0.8984, 0.7756], ["O", 0.7555, 0.0001, 0.7612], ["O", 0.2068, 0.3656, 0.9515], ["O", 0.6057, 0.196, 0.8924], ["Al", 0.6523, 0.8764, 0.8663], ["O", 0.0283, 0.2065, 0.8221], ["Ta", 0.7083, 0.8188, 0.7597], ["Ta", 0.7139, 0.5668, 0.6905], ["Al", 0.8506, 0.7223, 0.8499], ["Al", 0.9245, 0.9764, 0.5019], ["O", 0.2359, 0.5832, 0.592], ["Al", 0.8777, 0.5317, 0.5121], ["Ta", 0.5231, 0.0989, 0.9253], ["O", 0.0197, 0.8729, 0.5224], ["O", 0.7669, 0.6221, 0.8804], ["Ta", 0.011, 0.267, 0.5926], ["O", 0.5423, 0.3887, 0.5853], ["O", 0.9744, 0.6008, 0.6388], ["Ta", 0.5242, 0.5401, 0.7678], ["O", 0.5613, 0.5605, 0.6509], ["O", 0.0641, 0.5488, 0.7548], ["O", 0.671, 0.8601, 0.7019], ["O", 0.0987, 0.9143, 0.7613], ["O", 0.714, 0.2143, 0.8117], ["Al", 0.0742, 0.5739, 0.5955], ["O", 0.3836, 0.1899, 0.9327], ["O", 0.839, 0.0296, 0.5428], ["Ta", 0.3119, 0.6579, 0.6954], ["O", 0.3679, 0.2249, 0.5327], ["O", 0.3806, 0.9543, 0.9591], ["O", 0.2704, 0.8433, 0.4583], ["O", 0.85, 0.1308, 0.8816], ["O", 0.7715, 0.367, 0.8749], ["O", 0.6338, 0.4463, 0.7279], ["O", 0.475, 0.3671, 0.9772], ["O", 0.8641, 0.578, 0.7127], ["O", 0.2465, 0.8128, 0.9028], ["O", 0.2008, 0.1952, 0.4738], ["O", 0.6159, 0.5765, 0.9804], ["O", 0.2641, 0.1777, 0.7865], ["O", 0.1187, 0.5924, 0.9767], ["O", 0.0075, 0.3678, 0.6983], ["O", 0.5812, 0.1387, 0.9781], ["Al", 0.8437, 0.652, 0.6076], ["Ta", 0.8633, 0.8828, 0.9391], ["O", 0.9019, 0.8978, 0.999], ["Al", 0.9559, 0.7392, 0.5407], ["O", 0.4117, 0.5558, 0.7209], ["O", 0.6615, 0.7342, 0.4939], ["O", 0.7988, 0.8468, 0.8845], ["Al", 0.4904, 0.5, 0.9526], ["O", 0.0685, 0.4171, 0.5971], ["O", 0.4976, 0.5428, 0.4895], ["O", 0.1597, 0.0155, 0.8494]]}, "structure_after_r2scan": {"lattice_angstrom": [[11.361, 0.0, 0.0], [0.0, 11.361, 0.0], [0.0, 0.0, 32.675]], "sites_fractional": [["Ge", 0.9782, 0.9931, 0.4218], ["Ge", 0.2721, 0.2612, 0.4315], ["Ge", 0.0354, 0.5154, 0.4344], ["Ge", 0.2216, 0.7323, 0.4261], ["Ge", 0.5168, 0.0045, 0.4362], ["Ge", 0.7294, 0.2159, 0.438], ["Ge", 0.4697, 0.4786, 0.4369], ["Ge", 0.789, 0.752, 0.4505], ["Ge", 0.1308, 0.3708, 0.3906], ["Ge", 0.3801, 0.1164, 0.3917], ["Ge", 0.1145, 0.8676, 0.3843], ["Ge", 0.3746, 0.6229, 0.391], ["Ge", 0.6254, 0.3724, 0.3979], ["Ge", 0.8584, 0.1283, 0.3854], ["Ge", 0.6359, 0.8584, 0.3983], ["Ge", 0.8795, 0.6194, 0.3955], ["Ge", 0.9991, 0.2512, 0.3474], ["Ge", 0.2494, 0.0, 0.3474], ["Ge", 0.9883, 0.7423, 0.3454], ["Ge", 0.2505, 0.4984, 0.3469], ["Ge", 0.5021, 0.2494, 0.3493], ["Ge", 0.7389, 0.9896, 0.3472], ["Ge", 0.504, 0.7509, 0.3497], ["Ge", 0.7474, 0.498, 0.351], ["Ge", 0.125, 0.125, 0.3042], ["Ge", 0.375, 0.375, 0.3042], ["Ge", 0.125, 0.625, 0.3042], ["Ge", 0.375, 0.875, 0.3042], ["Ge", 0.625, 0.125, 0.3042], ["Ge", 0.875, 0.375, 0.3042], ["Ge", 0.625, 0.625, 0.3042], ["Ge", 0.875, 0.875, 0.3042], ["Ge", 0.0, 0.0, 0.2608], ["Ge", 0.25, 0.25, 0.2608], ["Ge", 0.0, 0.5, 0.2608], ["Ge", 0.25, 0.75, 0.2608], ["Ge", 0.5, 0.0, 0.2608], ["Ge", 0.75, 0.25, 0.2608], ["Ge", 0.5, 0.5, 0.2608], ["Ge", 0.75, 0.75, 0.2608], ["Ge", 0.125, 0.375, 0.2173], ["Ge", 0.375, 0.125, 0.2173], ["Ge", 0.125, 0.875, 0.2173], ["Ge", 0.375, 0.625, 0.2173], ["Ge", 0.625, 0.375, 0.2173], ["Ge", 0.875, 0.125, 0.2173], ["Ge", 0.625, 0.875, 0.2173], ["Ge", 0.875, 0.625, 0.2173], ["Ge", 0.0, 0.25, 0.1738], ["Ge", 0.25, 0.0, 0.1738], ["Ge", 0.0, 0.75, 0.1738], ["Ge", 0.25, 0.5, 0.1738], ["Ge", 0.5, 0.25, 0.1738], ["Ge", 0.75, 0.0, 0.1738], ["Ge", 0.5, 0.75, 0.1738], ["Ge", 0.75, 0.5, 0.1738], ["Ge", 0.125, 0.125, 0.1304], ["Ge", 0.375, 0.375, 0.1304], ["Ge", 0.125, 0.625, 0.1304], ["Ge", 0.375, 0.875, 0.1304], ["Ge", 0.625, 0.125, 0.1304], ["Ge", 0.875, 0.375, 0.1304], ["Ge", 0.625, 0.625, 0.1304], ["Ge", 0.875, 0.875, 0.1304], ["Ge", 0.0079, 0.0001, 0.0831], ["Ge", 0.2429, 0.256, 0.0859], ["Ge", 0.0018, 0.5013, 0.0855], ["Ge", 0.2569, 0.7443, 0.0858], ["Ge", 0.4975, 0.9997, 0.0847], ["Ge", 0.7604, 0.2425, 0.09], ["Ge", 0.4951, 0.502, 0.0884], ["Ge", 0.752, 0.7526, 0.0855], ["Ge", 0.1184, 0.377, 0.0386], ["Ge", 0.3749, 0.1357, 0.0438], ["Ge", 0.1418, 0.8702, 0.0375], ["Ge", 0.3751, 0.6168, 0.0404], ["Ge", 0.6338, 0.3734, 0.0536], ["Ge", 0.9026, 0.1571, 0.0428], ["Ge", 0.6337, 0.8806, 0.0397], ["Ge", 0.883, 0.6349, 0.0412], ["Ge", 0.9541, 0.3061, 0.9802], ["Ge", 0.2718, 0.0099, 0.9942], ["Ge", 0.0396, 0.7185, 0.9951], ["Ge", 0.244, 0.5028, 0.9832], ["Ge", 0.517, 0.2592, 0.0078], ["Ge", 0.791, 0.0061, 0.0082], ["Ge", 0.6097, 0.7448, 0.9778], ["Ge", 0.744, 0.5004, 0.0089], ["Ta", 0.6819, 0.4985, 0.8662], ["O", 0.2907, 0.7857, 0.7273], ["O", 0.5058, 0.8176, 0.8567], ["Ta", 0.9952, 0.0866, 0.8571], ["Ta", 0.0251, 0.5298, 0.696], ["Ta", 0.3429, 0.7062, 0.5868], ["O", 0.7313, 0.7906, 0.8146], ["Ta", 0.4105, 0.2373, 0.7577], ["Al", 0.4636, 0.8244, 0.8039], ["O", 0.8725, 0.7933, 0.5783], ["O", 0.422, 0.1882, 0.6118], ["Al", 0.6639, 0.2994, 0.7089], ["O", 0.7995, 0.248, 0.702], ["O", 0.1427, 0.1918, 0.5607], ["Ta", 0.3063, 0.0786, 0.8308], ["O", 0.4367, 0.3946, 0.7721], ["Ta", 0.6199, 0.6003, 0.5222], ["O", 0.3942, 0.7099, 0.6447], ["Al", 0.1228, 0.3031, 0.8451], ["O", 0.5597, 0.4946, 0.9028], ["O", 0.621, 0.503, 0.8123], ["O", 0.4662, 0.9648, 0.4852], ["Al", 0.7414, 0.223, 0.8629], ["Ta", 0.1522, 0.8936, 0.5667], ["O", 0.9803, 0.4525, 0.4795], ["Al", 0.6077, 0.6785, 0.6122], ["Al", 0.2215, 0.8333, 0.773], ["O", 0.1831, 0.7089, 0.801], ["O", 0.7897, 0.9878, 0.627], ["O", 0.5793, 0.2032, 0.7415], ["O", 0.0063, 0.9508, 0.9007], ["Ta", 0.0632, 0.5984, 0.8092], ["O", 0.9774, 0.1046, 0.7229], ["O", 0.5723, 0.3029, 0.6635], ["O", 0.3973, 0.0237, 0.8774], ["Al", 0.8829, 0.9464, 0.5877], ["O", 0.012, 0.0643, 0.4678], ["O", 0.8811, 0.2602, 0.5645], ["Al", 0.3378, 0.8979, 0.4996], ["Ta", 0.952, 0.977, 0.7564], ["O", 0.4628, 0.6757, 0.7884], ["O", 0.4693, 0.1218, 0.8002], ["O", 0.5802, 0.9457, 0.9126], ["O", 0.3498, 0.5579, 0.9491], ["O", 0.0362, 0.9714, 0.5951], ["O", 0.2588, 0.8493, 0.6075], ["Al", 0.2425, 0.1578, 0.5218], ["O", 0.7468, 0.772, 0.9546], ["O", 0.0971, 0.7275, 0.5691], ["Ta", 0.4085, 0.8588, 0.9085], ["O", 0.7507, 0.6942, 0.6462], ["O", 0.8773, 0.8292, 0.742], ["O", 0.8632, 0.8972, 0.4567], ["O", 0.3657, 0.3729, 0.452], ["Ta", 0.2229, 0.2269, 0.9248], ["O", 0.9033, 0.626, 0.8064], ["O", 0.5785, 0.8319, 0.6143], ["Al", 0.091, 0.8143, 0.8964], ["O", 0.1829, 0.1061, 0.9622], ["Al", 0.6105, 0.4206, 0.6303], ["O", 0.1818, 0.5836, 0.6787], ["O", 0.9357, 0.9915, 0.8138], ["Ta", 0.5013, 0.2396, 0.5663], ["O", 0.6143, 0.1184, 0.4507], ["O", 0.1335, 0.6275, 0.4532], ["O", 0.3323, 0.9118, 0.8011], ["O", 0.6411, 0.1608, 0.5565], ["O", 0.2463, 0.9987, 0.5298], ["O", 0.499, 0.6522, 0.5693], ["Al", 0.7842, 0.1731, 0.5354], ["O", 0.7122, 0.6184, 0.5765], ["O", 0.4919, 0.7461, 0.9404], ["O", 0.2665, 0.2339, 0.8605], ["O", 0.372, 0.2132, 0.703], ["O", 0.7549, 0.4465, 0.6506], ["O", 0.652, 0.6631, 0.7385], ["Ta", 0.6492, 0.9356, 0.6502], ["O", 0.017, 0.7277, 0.8592], ["O", 0.0089, 0.7732, 0.9433], ["O", 0.5479, 0.0551, 0.6635], ["O", 0.9981, 0.2, 0.6417], ["O", 0.8909, 0.6835, 0.493], ["O", 0.1088, 0.4541, 0.8347], ["Al", 0.469, 0.1857, 0.6625], ["O", 0.3191, 0.7848, 0.5361], ["O", 0.737, 0.494, 0.5092], ["O", 0.0759, 0.2258, 0.8934], ["O", 0.7859, 0.0245, 0.9518], ["Al", 0.9439, 0.2275, 0.6915], ["O", 0.8305, 0.4079, 0.9768], ["O", 0.6567, 0.0141, 0.8384], ["O", 0.9424, 0.581, 0.559], ["O", 0.7923, 0.2279, 0.4863], ["Ta", 0.6417, 0.0887, 0.7888], ["O", 0.566, 0.902, 0.7732], ["O", 0.7601, 0.0035, 0.7586], ["O", 0.2096, 0.37, 0.949], ["O", 0.6099, 0.1997, 0.89], ["Al", 0.6553, 0.8819, 0.8647], ["O", 0.0316, 0.2075, 0.8188], ["Ta", 0.7132, 0.8227, 0.7566], ["Ta", 0.7207, 0.5714, 0.6871], ["Al", 0.8556, 0.7272, 0.8467], ["Al", 0.9328, 0.9733, 0.4991], ["O", 0.245, 0.5804, 0.591], ["Al", 0.8861, 0.5303, 0.51], ["Ta", 0.5252, 0.1046, 0.9231], ["O", 0.0296, 0.8712, 0.5201], ["O", 0.7747, 0.6241, 0.8768], ["Ta", 0.0256, 0.2652, 0.5909], ["O", 0.5553, 0.3917, 0.5809], ["O", 0.9817, 0.6032, 0.6361], ["Ta", 0.5313, 0.5426, 0.7647], ["O", 0.5704, 0.5631, 0.6475], ["O", 0.069, 0.5549, 0.7515], ["O", 0.6698, 0.8614, 0.6991], ["O", 0.1029, 0.9178, 0.7584], ["O", 0.7186, 0.2176, 0.8095], ["Al", 0.0826, 0.5737, 0.5929], ["O", 0.3853, 0.1953, 0.9292], ["O", 0.8491, 0.026, 0.5407], ["Ta", 0.3194, 0.6632, 0.6924], ["O", 0.3854, 0.2186, 0.5283], ["O", 0.3824, 0.9613, 0.9561], ["O", 0.2696, 0.8449, 0.4574], ["O", 0.8531, 0.1319, 0.8788], ["O", 0.7763, 0.3698, 0.8725], ["O", 0.6409, 0.45, 0.725], ["O", 0.4744, 0.3724, 0.9756], ["O", 0.8709, 0.5828, 0.7091], ["O", 0.2497, 0.8169, 0.9006], ["O", 0.2053, 0.1975, 0.4733], ["O", 0.617, 0.5807, 0.9802], ["O", 0.2703, 0.1808, 0.783], ["O", 0.1196, 0.5962, 0.9756], ["O", 0.0157, 0.3717, 0.696], ["O", 0.5811, 0.1446, 0.9757], ["Al", 0.8513, 0.6522, 0.6044], ["Ta", 0.8658, 0.8854, 0.9373], ["O", 0.9052, 0.8976, 0.9971], ["Al", 0.9662, 0.7366, 0.5375], ["O", 0.4193, 0.5615, 0.7179], ["O", 0.6687, 0.7255, 0.49], ["O", 0.8006, 0.8489, 0.8824], ["Al", 0.4931, 0.5049, 0.9508], ["O", 0.0754, 0.4173, 0.5962], ["O", 0.5051, 0.5352, 0.4874], ["O", 0.1637, 0.018, 0.8462]]}, "definitions": "The barrier for holes is the channel's valence edge less the insulator's, and that for electrons is the insulator's conduction edge less the channel's. By our own rule, the glass's valence edge passes over one filled level for every 20 anions, which in oxides usually puts it 0.2 to 0.7 eV under the highest, and with nitrogen can put it further. Its conduction edge passes over up to as many empty levels that are spread over fewer than ten atoms.", "run_times": ["r²SCAN and HSE06 on the channel's crystal in our DFT code (8 atoms): 44 s on 16 vCPUs (Intel Xeon).", "melt, quench and vibrations of the glass with PET-MAD, 6 runs (108 atoms): 1,697 to 1,790 s each on 4 vCPUs (AMD EPYC).", "r²SCAN relaxation of the glass in our DFT code, 6 runs (108 atoms): 125 to 575 s each on 16 vCPUs (AMD EPYC).", "levels of the glass in our DFT code, once with HSE06 and twice with dielectric-dependent PBE0, 6 runs (108 atoms): 189 to 618 s each on 16 vCPUs (AMD EPYC, Intel Xeon).", "melt and quench of the insulator on the channel with PET-MAD, 10 runs (236 atoms): 1,163 to 2,434 s each on 16 vCPUs (AMD EPYC).", "r²SCAN relaxation of the stack in our DFT code, 10 runs (236 atoms): 237 to 800 s each on 16 vCPUs (AMD EPYC, Intel Xeon)."]}